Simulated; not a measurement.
{"formula": "CoPdO2", "space_group": "R-3m", "property": "thermal expansion", "method": {"name": "the quasi-harmonic approximation to first order (Grüneisen's relation), by finite displacements in r²SCAN+U", "program": "The DFT code for the forces and stresses, with our own scripts for the phonons and their sums", "known_error": "In our test of r²SCAN on 24 metals, mostly elements, the mean coefficient near 300 K was typically 10% from the measured one, and nine in ten were within 27%, while along an axis r²SCAN and PBEsol differed by up to 7 × 10⁻⁶/K in seven metals, and by 17 in a layered one."}, "notes": ["The phonons are frozen waves at 2 special wavevectors, in supercells of up to 16 atoms, with the crystal pulled and pushed by up to 0.8%.", "The modes and the stiffness are kept as at 0 K, so above 300 K a real crystal's coefficient usually rises further than these do.", "The full quasi-harmonic approximation, which lets the crystal soften as it swells and here, as a simplification, takes each frequency as a straight line in the strain, is no surer than the first order.", "In our test, a finer set of wavevectors typically moved the Grüneisen parameter of a group of modes by under 0.1, but by up to 0.4, and its mean frequency by up to 6%.", "The listed modes are at the volume of 0 K, and their Grüneisen parameters are for pressure from all sides. A single mode's is less sure than a group's, above all at a low frequency.", "In a metal the axes are much less sure than their mean.", "Left out are defects, melting and other changes of phase, and any anharmonicity beyond the modes' shift with strain.", "A mean coefficient is over the directions, and at one temperature unless a range is named. The bulk moduli are Reuss's bound. Those at 0 and 300 K are the static lattice's at those temperatures' volumes, so they have only the softening that comes from swelling. The modes are grouped by frequency, and their Grüneisen parameters are weighted by heat capacity. Those, the thermal pressures and any compliances are at the volume of 0 K with zero-point motion, and the mean coefficient is the thermal pressure over three times the modulus there.", "Wavevectors q are in the reciprocal axes of the conventional cell."], "caution": "The crystal's structure or ground state is in some doubt; see the notes after the results.", "values": {"mean_linear_expansion_at_300_K_1e-6_per_K": 5.9, "expansion_by_axis_at_300_K_1e-6_per_K": {"a": 7.0, "b": 7.0, "c": 3.9}, "thermal_pressure_by_axis_at_300_K_MPa_per_K": {"a": 3.7, "b": 3.7, "c": 4.1}, "compliances_at_0_K_per_TPa": {"S11 + S12": 2.44, "S13": -0.52, "S33": 1.9}, "mean_linear_expansion_by_temperature_1e-6_per_K": {"100 K": 2.3, "200 K": 4.4, "300 K": 5.9, "400 K": 6.8, "500 K": 7.3, "700 K": 7.8, "1000 K": 8.2, "1300 K": 8.3}, "mean_linear_expansion_from_300_to_1000_K_1e-6_per_K": 7.5, "fully_quasi_harmonic_expansion_at_300_K_1e-6_per_K": 6.1, "mean_gruneisen_parameter_at_300_K": 1.34, "mean_frequency_by_half_of_the_modes_cm-1": {"lower": 228, "upper": 616}, "gruneisen_parameter_by_half_of_the_modes": {"lower": 1.3, "upper": 1.4}, "part_of_mean_expansion_by_half_of_the_modes_1e-6_per_K": {"lower": 3.7, "upper": 2.1}, "thermal_pressure_at_300_K_MPa_per_K": 3.8, "zero_point_swelling_percent_of_volume": 0.74, "volume_at_300_K_Å3_per_atom": 10.36, "density_at_300_K_g_per_cm3": 7.91, "static_bulk_modulus_GPa": 220, "bulk_modulus_at_0_K_GPa": 213, "bulk_modulus_at_300_K_GPa": 211, "heat_capacity_at_constant_pressure_at_300_K_J_per_K_mol_atoms": 17.7, "specific_heat_at_300_K_J_per_g_K": 0.359, "electrons_part_of_heat_capacity_J_per_K_mol_atoms": 0.1, "calculated_wavevectors": [{"at": "q = (0, 1/4, 1/2)", "percent_of_zone": 50.0, "modes_as_cm-1_and_gruneisen_parameter": [[101, 1.2], [121, 1.2], [158, 1.9], [214, 0.59], [282, 1.03], [315, 1.23], [543, 1.11], [548, 1.42], [619, 1.43], [649, 1.25], [683, 1.35], [703, 1.3]]}, {"at": "q = (1/4, 1/4, 0)", "percent_of_zone": 50.0, "modes_as_cm-1_and_gruneisen_parameter": [[133, 2.4], [178, 2.61], [188, 1.06], [309, 0.63], [325, 0.83], [406, 1.0], [521, 1.56], [574, 1.29], [598, 1.47], [624, 1.15], [652, 1.51], [682, 1.38]]}]}, "measured": ["Measured: bulk modulus 224 GPa (3-layer polytype, powder, high-pressure XRD to 10 GPa)."], "structure": {"cell": {"a": 2.829, "c": 17.764}, "sites": [["Co", "3a", 0, 0, 0], ["Pd", "3b", 0, 0, 0.5], ["O", "6c", 0, 0, 0.3877]], "relaxed_in": "r²SCAN+U (U = 2.3 eV on Co)", "starting_structure": "a calculated one from the Materials Project"}, "ground_state": {"method": "r²SCAN+U", "program": "dft", "energy_above_hull_meV_per_atom": 0, "magnetic_order": "none"}, "notes_on_the_results": {"notes": ["The wavevectors were chosen by the learned potentials PET-OMAD and PET-MAD, which give 6.4 and 5.1 × 10⁻⁶/K for the mean coefficient, on structures that the potentials relaxed and DFT didn't. In our tests such a set typically missed a denser one's mean coefficient by 1%, and one time in ten by 4%, and an axis by three times as much.", "No mode at these wavevectors has a negative Grüneisen parameter.", "In DFT the crystal has no imaginary mode at the wavevectors that were calculated for these numbers, near the volume that zero-point motion gives it. The electrons are smeared by 0.25 eV, which can hide an instability that comes from states near the Fermi level. The crystal is stable throughout the zone in the learned potentials PET-OMAD, PET-MAD and PET-OMat, on structures that the potentials relaxed and DFT didn't.", "A separate calculation of its harmonic spectrum, by frozen waves, found no imaginary mode at its own wavevectors.", "The remaining notes are on the crystal's structure and ground state.", "The crystal comes out as a metal with its U, which suits insulators: a U favours moments, and an order of charges or orbitals that would open a gap can be missed."]}, "run_times": {"this_property": ["The learned potential PET-OMAD, relaxation, and quasi-harmonic phonons in supercells (4-atom unit cell): 56 s on 4 vCPUs (AMD EPYC).", "The learned potential PET-MAD, relaxation, and quasi-harmonic phonons in supercells (4-atom unit cell): 57 s on 4 vCPUs (AMD EPYC).", "The learned potential PET-OMat, relaxation, and quasi-harmonic phonons in supercells (4-atom unit cell): 56 s on 4 vCPUs (AMD EPYC).", "r²SCAN+U single point, 12 runs (4 atoms, 3,200 k-points): 12 to 31 s each on 4 vCPUs (AMD EPYC), summing to 4.5 min.", "r²SCAN+U single point, 32 runs (16 atoms): from 14 s (160 k-points) to 26 s (180 k-points) on 16 vCPUs (AMD EPYC), summing to 10 min.", "Together these used 3.2 vCPU-hours."]}}